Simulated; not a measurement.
{"series": "Core levels of the products of the adsorption of chlorinating gases on α-cristobalite SiO₂(101) with 2.4 OSiMe₃ and 2.4 OH per nm²", "what_changes": "the gas", "about": "These values are gathered from the members' own records, and the series may have further members that aren't given here. A pair of members is compared in the methods that have both. The methods disagree on it if two put it in opposite orders, each by more than any stated margin, and it's otherwise too close to tell if one is within that margin. Signs are counted likewise. A percentage is null where the mean size is within the margin. Agreement between methods doesn't show that they're right.", "quantities": [{"quantity": "Cl 2p3/2 binding energy from the clean face's vacuum level, in eV", "methods_and_checks": ["Plane-wave PAW DFT in VASP 6.6.1, as the difference of total energies with and without a core hole, corrected on a surface for the hole's periodic images. Each functional takes the same structure, which r²SCAN+rVV10 in our DFT code relaxed, mostly from a learned potential's proposal. Each element's binding energies are tied to one measured line, so the functionals' agreement on their size shows little, and it's their changes between members that test them. The runs have a frozen core, and on our test molecules r²SCAN's 2p shifts of Al, Si, P and S were on average 6 to 7% larger than all-electron PySCF's, by up to 0.6 eV, and some metals' were off by as large a share or more. A small shift whose initial- and final-state parts nearly cancel can be off by a larger one. A member with unlike atoms of an element gives the sort that its note names. Unless the quantity names an element, that atom can be of another element from one member to the next, as the one that binds comes first. Outside metals each face has its own zero, its vacuum level, so a change of binding energy between faces includes that of their potentials, and spectra wouldn't show it as it stands. Members can differ in their site and coverage, and their own records have the known errors."], "members": [{"member": "Cl2", "note": "2p3/2 of Cl, bonded to Si of the surface; its sort is unchecked against measurements", "r²SCAN": 204.41, "HSE06": 204.38, "PBEsol": 204.38}, {"member": "BCl3", "note": "2p3/2 of Cl, bonded to Si of the surface; its sort is unchecked against measurements", "r²SCAN": 204.44, "HSE06": 204.41, "PBEsol": 204.39}, {"member": "SOCl2", "note": "2p3/2 of Cl in Cl2OS, bonded to S; the mean of 1 at 201.98 and 1 at 204.92 in r²SCAN; its own record has a doubt; its sort is unchecked against measurements. At least one line's energy was slow to settle, probably as electrons drifted into a level that the hole pulls down, so every functional's value may include some or all of that transfer.", "r²SCAN": 203.45, "HSE06": 203.47, "PBEsol": 203.44}], "agreement": {"margin": 0.1, "all methods": {"on_each_member's_sign": {"agree": 3, "disagree": 0}, "on_each_pair's_order": {"agree": 2, "disagree": 0, "too_close_to_tell": 1}}, "HSE06 against r²SCAN": {"on_each_member's_sign": {"agree": 3, "disagree": 0}, "on_each_pair's_order": {"agree": 2, "disagree": 0, "too_close_to_tell": 1}, "mean_difference": -0.0133, "mean_absolute_difference_as_percent_of_the_mean_size": 0.0, "mean_absolute_difference_in_changes_between_members_as_percent_of_their_mean_size": 5.1}, "PBEsol against r²SCAN": {"on_each_member's_sign": {"agree": 3, "disagree": 0}, "on_each_pair's_order": {"agree": 2, "disagree": 0, "too_close_to_tell": 1}, "mean_difference": -0.03, "mean_absolute_difference_as_percent_of_the_mean_size": 0.0, "mean_absolute_difference_in_changes_between_members_as_percent_of_their_mean_size": 4.0}}}, {"quantity": "shift of the named atom's line from the free molecule's, in eV", "methods_and_checks": ["Plane-wave PAW DFT in VASP 6.6.1, as the difference of total energies with and without a core hole, corrected on a surface for the hole's periodic images. Each functional takes the same structure, which r²SCAN+rVV10 in our DFT code relaxed, mostly from a learned potential's proposal. Each element's binding energies are tied to one measured line, so the functionals' agreement on their size shows little, and it's their changes between members that test them. The runs have a frozen core, and on our test molecules r²SCAN's 2p shifts of Al, Si, P and S were on average 6 to 7% larger than all-electron PySCF's, by up to 0.6 eV, and some metals' were off by as large a share or more. A small shift whose initial- and final-state parts nearly cancel can be off by a larger one. A member with unlike atoms of an element gives the sort that its note names. Unless the quantity names an element, that atom can be of another element from one member to the next, as the one that binds comes first. Outside metals each face has its own zero, its vacuum level, so a change of binding energy between faces includes that of their potentials, and spectra wouldn't show it as it stands. Members can differ in their site and coverage, and their own records have the known errors."], "members": [{"member": "Cl2", "note": "2p3/2 of Cl, bonded to Si of the surface; counted from free Cl2's Cl bonded to Cl; its sort is unchecked against measurements", "r²SCAN": -3.51, "HSE06": -3.52, "PBEsol": -3.53}, {"member": "BCl3", "note": "1s of B in BCl2, bonded to 2 Cl, and to C of the surface; counted from free BCl3's B bonded to 3 Cl; its own record has a doubt; its sort is unchecked against measurements. Its energy was slow to settle, probably as electrons drifted into a level that the hole pulls down, so every functional's value may include some or all of that transfer.", "r²SCAN": -2.65, "HSE06": -2.65, "PBEsol": -2.62}, {"member": "SOCl2", "note": "2p3/2 of S in Cl2OS, bonded to O and 2 Cl, and to C of the surface; counted from free SOCl2's S bonded to O and 2 Cl; its own record has a doubt; its sort is unchecked against measurements. Its energy was slow to settle, probably as electrons drifted into a level that the hole pulls down, so every functional's value may include some or all of that transfer.", "r²SCAN": -2.69, "HSE06": -2.64, "PBEsol": -2.68}], "agreement": {"margin": 0.1, "all methods": {"on_each_member's_sign": {"agree": 3, "disagree": 0}, "on_each_pair's_order": {"agree": 2, "disagree": 0, "too_close_to_tell": 1}}, "HSE06 against r²SCAN": {"on_each_member's_sign": {"agree": 3, "disagree": 0}, "on_each_pair's_order": {"agree": 2, "disagree": 0, "too_close_to_tell": 1}, "mean_difference": 0.0133, "mean_absolute_difference_as_percent_of_the_mean_size": 0.7, "mean_absolute_difference_in_changes_between_members_as_percent_of_their_mean_size": 7.0}, "PBEsol against r²SCAN": {"on_each_member's_sign": {"agree": 3, "disagree": 0}, "on_each_pair's_order": {"agree": 2, "disagree": 0, "too_close_to_tell": 1}, "mean_difference": 0.00667, "mean_absolute_difference_as_percent_of_the_mean_size": 0.7, "mean_absolute_difference_in_changes_between_members_as_percent_of_their_mean_size": 5.8}}}, {"quantity": "shift from the substrate's own line, of a surface atom that the species has changed, in eV", "methods_and_checks": ["Plane-wave PAW DFT in VASP 6.6.1, as the difference of total energies with and without a core hole, corrected on a surface for the hole's periodic images. Each functional takes the same structure, which r²SCAN+rVV10 in our DFT code relaxed, mostly from a learned potential's proposal. Each element's binding energies are tied to one measured line, so the functionals' agreement on their size shows little, and it's their changes between members that test them. The runs have a frozen core, and on our test molecules r²SCAN's 2p shifts of Al, Si, P and S were on average 6 to 7% larger than all-electron PySCF's, by up to 0.6 eV, and some metals' were off by as large a share or more. A small shift whose initial- and final-state parts nearly cancel can be off by a larger one. A member with unlike atoms of an element gives the sort that its note names. Unless the quantity names an element, that atom can be of another element from one member to the next, as the one that binds comes first. Outside metals each face has its own zero, its vacuum level, so a change of binding energy between faces includes that of their potentials, and spectra wouldn't show it as it stands. Members can differ in their site and coverage, and their own records have the known errors."], "members": [{"member": "Cl2", "note": "2p3/2 of surface Si bonded to O and 2 C, and to Cl of the species; its sort is unchecked against measurements", "r²SCAN": -1.26, "HSE06": -1.25, "PBEsol": -1.11}, {"member": "BCl3", "note": "2p3/2 of surface Si bonded to O and 2 C, and to Cl of the species; its sort is unchecked against measurements", "r²SCAN": -1.16, "HSE06": -1.16, "PBEsol": -1.03}, {"member": "SOCl2", "note": "2p3/2 of surface Si bonded to O and 2 C, and to O of the species; its sort is unchecked against measurements", "r²SCAN": -1.32, "HSE06": -1.32, "PBEsol": -1.19}], "agreement": {"margin": 0.1, "all methods": {"on_each_member's_sign": {"agree": 3, "disagree": 0}, "on_each_pair's_order": {"agree": 1, "disagree": 0, "too_close_to_tell": 2}}, "HSE06 against r²SCAN": {"on_each_member's_sign": {"agree": 3, "disagree": 0}, "on_each_pair's_order": {"agree": 1, "disagree": 0, "too_close_to_tell": 2}, "mean_difference": 0.00333, "mean_absolute_difference_as_percent_of_the_mean_size": 0.3, "mean_absolute_difference_in_changes_between_members_as_percent_of_their_mean_size": 6.2}, "PBEsol against r²SCAN": {"on_each_member's_sign": {"agree": 3, "disagree": 0}, "on_each_pair's_order": {"agree": 1, "disagree": 0, "too_close_to_tell": 2}, "mean_difference": 0.137, "mean_absolute_difference_as_percent_of_the_mean_size": 11.0, "mean_absolute_difference_in_changes_between_members_as_percent_of_their_mean_size": 12.5}}}]}